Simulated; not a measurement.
{"formula": "AgMoCl6", "space_group": "P-1", "property": "relaxed structure and formation energy", "method": {"name": "r²SCAN+U+rVV10 (U = 2.7 eV on Mo)", "program": "dft", "known_error": "On oxides and halides with a U in our tests, it missed measured formation enthalpies by 0.03 eV per atom and volumes by 2% on average. Its competing phases and elements may have used any of our builds. Put on one zero, their energies agreed within 0.13 meV per atom in nine of ten, but about one magnetic run in fifty ended in another state."}, "notes": ["A learned potential took the relaxation's first steps, and DFT finished it. No distortion of lower symmetry was looked for, except any that an order of spins or orbitals brings, so the crystal may be unstable against one.", "The hull is built from a list of measured and predicted phases of these elements, in the same method. Most of those were relaxed by a learned potential and then loosely by DFT, which in a few left the potential's cell as it was.", "The energies of the metals with a U, and of O₂, F₂ and Cl₂, each have a shift that is fitted to measured formation enthalpies.", "A label such as Mo1 counts that element's sites, in the structure's order.", "The formation energy is relative to fcc Ag, Mo's fitted energy and Cl₂'s fitted energy.", "r²SCAN+U+rVV10 can choose the wrong magnetic order, or give one to a crystal that really has none.", "With a U, an order of the d orbitals can distort a crystal far more than it really does."], "caution": "Some of these results are doubtful; see the notes after them.", "structure": {"cell": {"a": 5.786, "b": 6.289, "c": 10.695, "alpha": 88.91, "beta": 88.23, "gamma": 88.88}, "sites": [["Ag", "2i", 0.003, 0.5136, 0.1924], ["Mo", "1a", 0, 0, 0], ["Mo", "1h", 0.5, 0.5, 0.5], ["Cl", "2i", 0.2246, 0.1582, 0.1531], ["Cl", "2i", 0.2438, 0.2285, 0.4972], ["Cl", "2i", 0.2448, 0.1425, 0.8388], ["Cl", "2i", 0.2485, 0.682, 0.0105], ["Cl", "2i", 0.2794, 0.6749, 0.663], ["Cl", "2i", 0.2851, 0.6966, 0.3505]], "relaxed_in": "r²SCAN+U+rVV10 (U = 2.7 eV on Mo)", "before_relaxation": {"source": "a guess, made by putting other elements into another crystal's structure, and relaxing or resizing it with learned potentials", "space_group": "P4_2/m", "cell": {"a": 6.179, "c": 10.509}, "sites": [["Ag", "2e", 0, 0, 0.25], ["Mo", "2c", 0, 0.5, 0], ["Cl", "4j", 0.2303, 0.2019, 0], ["Cl", "8k", 0.2108, 0.6667, 0.1571]]}}, "values": {"formation_energy_eV_per_atom": -0.839, "energy_above_hull_meV_per_atom": 12, "band_gap_eV": 0.0, "states_at_fermi_level_per_eV_per_atom": 0.28, "unenhanced_sommerfeld_coefficient_mJ_per_K2_per_mol_of_atoms": 0.65, "density_g_per_cm3": 3.56, "volume_Å3_per_atom": 24.3, "magnetic_order": "antiferromagnetic", "kind_of_order_is_decided_in_this_method": false, "net_moment_μB_per_formula_unit": 0.0, "dimensions_of_bonding": 3, "is_polar": false, "nearest_neighbours_Å": {"Mo–Cl": 2.28, "Ag–Cl": 2.51}, "neighbours": {"Ag": "6 Cl at 2.51 to 2.95 Å [AgCl₆ octahedron, uneven bonds, angles 76 to 103°]", "Mo1": "6 Cl (4 at 2.37 and 2 at 2.44 Å) [MoCl₆ octahedron]", "Mo2": "6 Cl (2 at 2.28, 2 at 2.37 and 2 at 2.40 Å) [MoCl₆ octahedron]", "Cl1, Cl3, Cl5 and Cl6": "1 Mo at 2.37 to 2.40 Å and 1 Ag at 2.51 to 2.68 Å (Mo–Cl–Ag 95 to 123°)", "Cl2": "1 Mo at 2.28 Å", "Cl4": "1 Mo at 2.44 Å and 2 Ag at 2.60 and 2.95 Å"}, "shortest_distances_of_other_pairs_Å": {"Ag–Mo": 3.65}, "lowest_mixture_of_other_formulas": [{"formula": "MoCl5", "space_group": "P-1", "share_of_atoms": 0.5, "formation_energy_eV_per_atom": -0.9, "structure_is_from": "the Materials Project"}, {"formula": "Ag3Cl5", "space_group": "C2/m", "share_of_atoms": 0.333, "formation_energy_eV_per_atom": -0.551, "structure_is_by_analogy": true}, {"formula": "MoCl3", "space_group": "C2/m", "share_of_atoms": 0.167, "formation_energy_eV_per_atom": -1.308, "structure_is_from": "the Materials Project"}], "energy_above_that_mixture_meV_per_atom": 12}, "notes_on_the_results": {"notes": ["The states at the Fermi level are averaged over about 0.1 eV. Its bands overlap so little that this average may be what gives it most of them, so they and the Sommerfeld coefficient are only rough.", "The crystal's relaxation began in space group P4_2/m with 16 atoms in the primitive cell, and didn't keep that symmetry.", "Through its 6 Cl, Ag shares edges with 1 Ag and 2 Mo, and corners with 2 Mo. Through its 6 Cl, Mo1 shares edges with 4 Ag. Through its 6 Cl, Mo2 shares corners with 4 Ag.", "No other structure of this formula was found to lie lower.", "The magnetic order is undecided, since the lowest states are too close to rank with confidence.", "Occupations of the d shells' natural orbitals, out of 1 for each spin, with U = 2.7 eV on Mo: Mo1, majority 0.98, 0.95, 0.46, 0.40, 0.35 and minority 0.39, 0.37, 0.22, 0.15, 0.14; Mo2, majority 0.98, 0.50, 0.49, 0.44, 0.41 and minority 0.44, 0.41, 0.28, 0.26, 0.20.", "The electrons with a U may settle in several states, and this is the lowest that a search found in this cell. The orbitals with a U have less symmetry than the starting structure, and the atoms were free to follow.", "Any gap is under 0.05 eV, as the valence and conduction bands touch or nearly do.", "The crystal comes out as a metal with its U, which suits insulators: a U favours moments, and an order of charges or orbitals that would open a gap can be missed."]}, "run_times": {"relaxation_and_ground_state": ["The learned potential PET-MAD, first guess at the structure, which DFT may not use (16 atoms): 9 s on 4 vCPUs (Intel Xeon).", "r²SCAN+U+rVV10 single point, 6 runs (16 atoms, 36 k-points, spin-polarised): 27 s to 2.9 min each on 4 vCPUs (Intel Xeon), summing to 8.6 min.", "r²SCAN+U+rVV10 single point, 35 runs: from 7 s (16 atoms, 24 k-points, spin-polarised) to 2.5 min (32 atoms, 128 k-points, spin-polarised) on 16 vCPUs, summing to 21 min.", "r²SCAN+U+rVV10 search for the lowest filling of the orbitals, 2 runs (16 atoms, 8 k-points, spin-polarised, light settings): 4.0 to 10 min each on 4 vCPUs (Intel Xeon).", "r²SCAN+U+rVV10 search for the lowest filling of the orbitals (32 atoms, 8 k-points, spin-polarised, light settings): 2.5 min on 16 vCPUs (Intel Xeon).", "r²SCAN+U+rVV10 relaxation, 3 runs (16 atoms, spin-polarised): from 41 s (96 k-points, 4 steps) to 2.3 min (108 k-points, 9 steps) on 16 vCPUs, summing to 4.0 min.", "r²SCAN+U+rVV10 single point with band energies, 3 runs (32 atoms, 128 k-points, spin-polarised): from 3.2 min (bands at 15 k-points) to 7.2 min (bands at 194 k-points) on 16 vCPUs (Intel Xeon), summing to 14 min.", "Together these used 13 vCPU-hours."]}}